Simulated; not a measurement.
{"series": "Capture at the (+2/+1) level of Mg_Zn in crystalline InGaZnO₄, with Ga and Zn ordered in rows, alone and with a neighbouring defect", "what_changes": "the neighbour", "about": "These values are gathered from the members' own records, and the series may have further members that aren't given here. A pair of members is compared in the methods that have both. The methods disagree on it if two put it in opposite orders, each by more than any stated margin, and it's otherwise too close to tell if one is within that margin. Signs are counted likewise. A percentage is null where the mean size is within the margin. Agreement between methods doesn't show that they're right.", "quantities": [{"quantity": "the level above the valence band, in eV", "methods_and_checks": ["DFT, in supercells of 120 to 224 sites, with the screened hybrid HSE06, r²SCAN with 1/ε∞ of exact exchange (DD-r²SCAN), the middle-range hybrid HISS and plain r²SCAN. Each has its own band edges and its own curves, along the line between the two charges' minima. A small v is a vacancy. HSE06's levels passed their lab check, missing 55 measured ones, mostly in Si, Ge and GaN, by 0.13 eV on average (10% of the gap), while HISS's and r²SCAN's failed it. HSE06's differences within a host missed by 0.14 eV, nearly their own mean size, its only three in oxides were about 0.4 eV too shallow, and no gate oxide or silicon nitride was checked."], "members": [{"member": "Mg_Zn–v_O", "note": "It lies on site 4 of O's 4 kinds (3 In and 1 Zn at a mean 2.12 Å in the crystal). +1 is never the stable charge. Its own record has further notes.", "HSE06": 2.62, "DD-r²SCAN": 3.2, "HISS": 3.32, "r²SCAN": 1.62}, {"member": "Mg_Zn–O_i", "note": "Its own record has further notes. It's outside the gap in r²SCAN.", "HSE06": 0.24, "DD-r²SCAN": 0.63, "HISS": 0.72, "r²SCAN": -0.83}, {"member": "Mg_Zn–W_In", "note": "It lies on site 1 of In's 2 kinds (6 O at a mean 2.19 Å in the crystal). It's outside the gap in r²SCAN.", "HSE06": 2.63, "DD-r²SCAN": 3.07, "HISS": 3.04, "r²SCAN": 1.8}], "agreement": {"margin": 0.03, "all methods": {"on_each_member's_sign": {"agree": 2, "disagree": 1}, "on_each_pair's_order": {"agree": 2, "disagree": 1}}, "DD-r²SCAN against HSE06": {"on_each_member's_sign": {"agree": 3, "disagree": 0}, "on_each_pair's_order": {"agree": 2, "disagree": 0, "too_close_to_tell": 1}, "mean_difference": 0.47, "mean_absolute_difference_as_percent_of_the_mean_size": 25.7, "mean_absolute_difference_in_changes_between_members_as_percent_of_their_mean_size": 7.9}, "HISS against HSE06": {"on_each_member's_sign": {"agree": 3, "disagree": 0}, "on_each_pair's_order": {"agree": 2, "disagree": 0, "too_close_to_tell": 1}, "mean_difference": 0.53, "mean_absolute_difference_as_percent_of_the_mean_size": 29.0, "mean_absolute_difference_in_changes_between_members_as_percent_of_their_mean_size": 12.1}, "r²SCAN against HSE06": {"on_each_member's_sign": {"agree": 2, "disagree": 1}, "on_each_pair's_order": {"agree": 2, "disagree": 0, "too_close_to_tell": 1}, "mean_difference": -0.967, "mean_absolute_difference_as_percent_of_the_mean_size": 52.8, "mean_absolute_difference_in_changes_between_members_as_percent_of_their_mean_size": 10.0}}}, {"quantity": "the mean of the two charges' relaxation energies, in eV", "methods_and_checks": ["DFT, in supercells of 120 to 224 sites, with the screened hybrid HSE06, r²SCAN with 1/ε∞ of exact exchange (DD-r²SCAN), the middle-range hybrid HISS and plain r²SCAN. Each has its own band edges and its own curves, along the line between the two charges' minima. A small v is a vacancy. These missed their lab check: 20 in HSE06, mostly in GaN, were too large by 0.17 eV on average (53% of their mean), as an offset and not a factor, though changes within a host were good to 28%."], "members": [{"member": "Mg_Zn–v_O", "note": "It lies on site 4 of O's 4 kinds (3 In and 1 Zn at a mean 2.12 Å in the crystal). +1 is never the stable charge. Its own record has further notes. HSE06's, DD-r²SCAN's, HISS's and r²SCAN's rest on an extended curve.", "HSE06": 0.96, "DD-r²SCAN": 1.01, "HISS": 1.07, "r²SCAN": 0.86}, {"member": "Mg_Zn–O_i", "note": "Its own record has further notes. HSE06's, DD-r²SCAN's, HISS's and r²SCAN's rest on an extended curve. In HSE06 the relaxation energy of Mg_Zn–O_i(+2) is from a calculated point that the curves leave out, where the carrier has partly spread.", "HSE06": 3.0, "DD-r²SCAN": 3.31, "HISS": 3.73}, {"member": "Mg_Zn–W_In", "note": "It lies on site 1 of In's 2 kinds (6 O at a mean 2.19 Å in the crystal). HSE06's and r²SCAN's rest on an extended curve.", "HSE06": 0.94, "DD-r²SCAN": 1.02, "HISS": 1.09}]}, {"quantity": "the classical barrier to capturing an electron, in eV, where the level is in the gap and the curves give one under 2.5", "methods_and_checks": ["DFT, in supercells of 120 to 224 sites, with the screened hybrid HSE06, r²SCAN with 1/ε∞ of exact exchange (DD-r²SCAN), the middle-range hybrid HISS and plain r²SCAN. Each has its own band edges and its own curves, along the line between the two charges' minima. A small v is a vacancy. These missed their lab check: half of 16 in HSE06 were 0.12 to 2.3 eV where the measured activation energy is under 0.09, so a high one doesn't show that the real capture is slow."], "members": [{"member": "Mg_Zn–v_O", "note": "It lies on site 4 of O's 4 kinds (3 In and 1 Zn at a mean 2.12 Å in the crystal). +1 is never the stable charge. Its own record has further notes. HSE06's, DD-r²SCAN's, HISS's and r²SCAN's rest on an extended curve.", "HSE06": 0.07, "DD-r²SCAN": 0.0, "HISS": 0.02}, {"member": "Mg_Zn–O_i", "note": "Its own record has further notes. DD-r²SCAN's rests on an extended curve."}, {"member": "Mg_Zn–W_In", "note": "It lies on site 1 of In's 2 kinds (6 O at a mean 2.19 Å in the crystal).", "HSE06": 0.08, "DD-r²SCAN": 0.0, "HISS": 0.0}]}, {"quantity": "the classical barrier to capturing a hole, in eV, where the level is in the gap and the curves give one under 2.5", "methods_and_checks": ["DFT, in supercells of 120 to 224 sites, with the screened hybrid HSE06, r²SCAN with 1/ε∞ of exact exchange (DD-r²SCAN), the middle-range hybrid HISS and plain r²SCAN. Each has its own band edges and its own curves, along the line between the two charges' minima. A small v is a vacancy. These missed their lab check: half of 16 in HSE06 were 0.12 to 2.3 eV where the measured activation energy is under 0.09, so a high one doesn't show that the real capture is slow."], "members": [{"member": "Mg_Zn–v_O", "note": "It lies on site 4 of O's 4 kinds (3 In and 1 Zn at a mean 2.12 Å in the crystal). +1 is never the stable charge. Its own record has further notes."}, {"member": "Mg_Zn–O_i", "note": "Its own record has further notes."}, {"member": "Mg_Zn–W_In", "note": "It lies on site 1 of In's 2 kinds (6 O at a mean 2.19 Å in the crystal). DD-r²SCAN's and HISS's rest on an extended curve."}]}]}